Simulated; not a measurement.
{"formula": "Nb2V3Ge", "space_group": "R-3m", "property": "optical response and colour of a metal", "method": {"name": "r²SCAN", "program": "dft", "known_error": "In our tests on 21 metals, its reflectance near 633 nm missed the measured one by 4 percentage points in the median, but by 19 to 28 in copper, TiN and AuAl₂, and in an earlier test by 38 in VN."}, "notes": ["The spectrum is that of independent particles, without local fields or spin–orbit coupling. The free electrons' damping isn't calculated, but taken as 0.1 eV. The transitions between bands are smeared by 0.1 eV, and their lifetimes, which would smooth peaks and dips, are left out.", "A reflectance is a flat surface's at normal incidence, and the colour is that of its mirror reflection in daylight. They and ε are means over polarisations. The film is free-standing and has that mean ε, and the sunlight is AM1.5G. The sphere is far smaller than the wavelength, and a value for a range is a mean over photon energy.", "The lowest plasmon is taken as the first energy at which ε₁ rises through zero with an ε₂ under 2, or under 5 if that zero is sharp. The strongest peak of energy loss can lie far higher. Over 8 eV ε₁ often grazes zero, so the plasmon can be many eV wide, and another zero could have counted. Its energy hasn't been tested against measurement."], "caution": "The crystal's structure or ground state is in some doubt; see the notes after the results.", "values": {"unscreened_plasma_energy_of_free_electrons_eV": 3.67, "least_unscreened_plasma_energy_over_polarisations_eV": 3.59, "polarisation_of_plasmon_and_onset": "none, as they are those of the mean ε", "lowest_plasmon_eV": 20.04, "interband_onset_eV": null, "reflectance_percent": {"450 nm": 54, "550 nm": 61, "633 nm": 62, "650 nm": 61}, "permittivity_at_633_nm": {"ε1": -0.5, "ε2": 34}, "interband_ε2": {"0.5 eV": 122, "0.75 eV": 61, "1 eV": 34, "1.25 eV": 38, "1.5 eV": 32, "2 eV": 34, "3 eV": 18, "5 eV": 13}, "plasmonic_quality_−ε1/ε2_at_633_nm": 0.01, "colour_CIELAB": {"L*": 82, "a*": 0, "b*": 6, "C*": 6}, "sunlight_absorbed_by_an_opaque_piece_percent": 38, "daylight_through_a_10_nm_film_percent": 16, "width_of_hyperbolic_range_eV": 0.0, "absorption_of_a_small_sphere_in_water_um2_per_um3": {"400 to 700 nm": 12, "700 to 1350 nm": 4.1}, "mean_interband_ε2_from_800_to_2500_nm": 50}, "structure": {"cell": {"a": 4.928, "c": 12.834}, "sites": [["Nb", "6c", 0, 0, 0.3744], ["V", "9d", 0.5, 0, 0.5], ["Ge", "3a", 0, 0, 0]], "relaxed_in": "r²SCAN", "starting_structure": "a calculated one from the Alexandria database"}, "ground_state": {"method": "r²SCAN", "program": "dft", "energy_above_hull_meV_per_atom": 30, "magnetic_order": "none"}, "notes_on_the_results": {"notes": ["The free electrons' plasma energy is 3.67 eV (3.6 across c and 3.8 along c). The mean ε₁ first rises through zero at 1.09 eV, but with an ε₂ of 37 that is too damped to count as a plasmon. The lowest zero that is sharp, or has little loss, is the plasmon at 20.04 eV.", "The mean ε₂ of the transitions between bands is already over 1 at 0.3 eV, the lowest energy that is looked at, so no onset is given. A clear window, in which it stays under 1 just above the plasmon, is looked for only where the plasmon lies under 5 eV.", "At 633 nm, by axis, ε is −1.8 + 36i across c and 2.2 + 30i along c. Depending on the polarisation, it reflects 63% across c and 59% along c, a contrast of 4 points.", "The absorption of a small sphere of it in water has no strong, clear peak between 0.5 and 5 eV, but rises to 43 μm² per μm³ by 5 eV. The sphere's plasmon needs ε₁ near −3.5 and a small ε₂.", "From 3.34 eV to 3.98 eV, ε₁ is negative for one polarisation and positive for another, and that is the widest of several such stretches. But to count as hyperbolic it has to be larger in size than ε₂ in both, and no such range is 0.05 eV wide. Within that stretch it comes nearest at 3.77 eV, where ε is −0.91 + 15i across c and 0.85 + 14i along c.", "The remaining notes are on the crystal's structure and ground state.", "Another structure of this formula, one built by analogy with a form of Ta₂V₃Ge, in space group P6_3/mmc, lies 9 meV per atom below the crystal."]}, "run_times": {"this_property": ["r²SCAN single point with independent-particle optics (6 atoms, 9×9×9 k-mesh, 94 bands, k·p interpolation between the k-points): 32 s on 4 vCPUs (AMD EPYC)."]}}